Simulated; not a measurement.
{"material": "amorphous Si₅₈Y₃₀B₁₂ oxide", "family": "silicate glasses and oxynitrides", "design": {"base": "Si", "second": "B", "second_percent": 12, "third": "Y", "third_percent": 30, "fourth": null, "fourth_percent": 0, "nitrogen": 0}, "nominal_atomic_percent": {"B": 4.3, "O": 64.16, "Si": 20.79, "Y": 10.75}, "method": "One cell of this glass, which learned potentials quenched from the melt and DFT then relaxed. One cell's values scatter about the glass's. Springs kept the hot anions from pairing. So fast a quench leaves more disorder than a real glass has, and the composition may really crystallise or unmix. VASP then calculated the cells in r²SCAN+rVV10 at one k-point, without spin. A cell counts as relaxed if no force is over 0.15 eV/Å. A learned potential proposes how the ions follow a strain or a field, and directions in which it slides are pinned. That can leave one cell's modulus a fifth too high. The moduli are Voigt's averages, an upper bound. Neighbours are counted within 1.32 times the cation's usual distance to its three nearest anions, and their means are over the cations. The mean bond length averages each kind of bond's median. The formation energy is from the elements' crystals and molecules, whose runs had their own cutoff and k-meshes, with no correction. The electrons' responses are plain r²SCAN's. The spectrum is of independent electrons on a finer mesh, with the empty bands raised by HSE06's shift. Tauc's line is fitted where α is 30,000 to 200,000 per cm, and no gap is given where it ends well below the cells' lowest transitions. The index is at 633 nm, from ε∞ in a finite field, with that spectrum's dispersion.", "check_against_measurements": {"summary": "Against measurements on dense films and bulk glasses of oxides and oxynitrides, this method's mean error, and its root-mean-square error in a change, were: density 1% low and 5% (45 cases); Young's modulus 18% low and 21% (29 cases); index 1% high and 3% (34 cases); dielectric constant κ 3% low and 37% (76 cases); Tauc gap 13% low and 23% (31 cases, and 1 with no value). Over amorphous materials of all sorts, they were 1% high and 2% for 50 bond lengths, and 1% high and 13% for 53 coordination numbers. No formation energy or thermal conductivity was compared.", "properties": {"density": {"bar": "met", "least_change_taken_as_resolved": "12%"}, "Young's modulus": {"bar": "missed, with an error in a change of 21% (23% among films), against a bar of 11% and 64% for predicting no change", "least_change_taken_as_resolved": "26%"}, "refractive index": {"bar": "missed, with an error in a change of 4.1% among films, against a bar of 3.5% and 19% for predicting no change", "least_change_taken_as_resolved": "7%"}, "dielectric constant κ": {"bar": "missed, with an error in a change of 37% (45% among films), against a bar of 15% and 90% for predicting no change", "least_change_taken_as_resolved": "57%"}, "Tauc gap": {"bar": "missed, with an error in a change of 23%, against a bar of 9% and 39% for predicting no change", "least_change_taken_as_resolved": "26%"}, "mean bond length": {"bar": "missed, with an error in a change of 2.7% among films, against a bar of 2% and 22% for predicting no change", "least_change_taken_as_resolved": "4%"}, "mean coordination number": {"bar": "missed, with an error in a change of 13% (15% among films), against a bar of 10% and 69% for predicting no change", "least_change_taken_as_resolved": "17%"}}}, "atoms_in_the_cell": {"B": 5, "O": 66, "Si": 21, "Y": 11}, "density_g_per_cm3": 3.442, "youngs_modulus_gpa": 75.774, "mean_coordination": 4.865, "mean_bond_length_angstrom": 1.945, "formation_energy_ev_per_atom": -3.175, "static_dielectric_constant": 9.354, "refractive_index": 1.687, "tauc_gap_ev": 6.653, "bulk_modulus_gpa": 57.105, "shear_modulus_gpa": 29.626, "electronic_dielectric_constant": 2.799, "hse06_gap_between_levels_at_gamma_ev": 5.578, "failures": [], "structure_from_the_learned_potential": {"cubic_cell_side_angstrom": 10.899, "positions_angstrom": {"B": [[6.598, 5.954, 10.883], [0.337, 3.027, 7.265], [1.591, 0.002, 4.146], [2.924, 9.173, 10.367], [4.349, 6.202, 7.22]], "O": [[0.843, 3.307, 0.743], [2.262, 7.735, 4.283], [5.779, 1.586, 1.315], [1.55, 3.624, 7.544], [8.281, 5.619, 6.403], [8.327, 10.54, 6.944], [4.568, 8.539, 1.824], [5.548, 5.417, 7.397], [7.022, 8.238, 6.564], [1.859, 10.479, 2.903], [1.534, 3.788, 4.896], [2.611, 7.856, 10.576], [2.144, 1.208, 4.65], [1.722, 5.179, 9.842], [6.388, 2.075, 3.884], [7.529, 8.399, 2.146], [0.293, 7.852, 2.417], [2.534, 10.08, 0.365], [7.762, 0.836, 9.532], [2.809, 3.081, 2.769], [5.906, 6.885, 0.68], [5.784, 8.525, 3.96], [3.111, 5.894, 1.83], [9.857, 4.149, 4.682], [9.983, 5.834, 0.979], [8.316, 9.053, 8.96], [5.49, 3.07, 6.21], [0.826, 10.22, 5.067], [2.971, 1.256, 7.469], [6.168, 9.725, 10.384], [9.105, 3.882, 10.443], [10.588, 10.384, 8.258], [3.783, 9.514, 5.434], [8.723, 1.7, 1.281], [0.081, 1.731, 7.147], [10.07, 3.865, 7.293], [3.413, 3.865, 0.4], [9.315, 6.569, 3.596], [1.901, 8.266, 6.83], [4.154, 3.453, 8.404], [6.893, 3.205, 8.452], [7.61, 4.242, 1.842], [5.829, 10.1, 7.917], [8.654, 10.07, 0.37], [6.173, 10.606, 5.451], [5.563, 7.593, 8.955], [0.406, 2.149, 3.012], [4.218, 6.958, 6.077], [6.846, 4.518, 4.393], [8.059, 2.893, 5.947], [0.011, 0.563, 0.423], [9.669, 10.342, 2.548], [5.045, 4.145, 2.454], [0.473, 5.244, 3.001], [6.224, 6.382, 3.001], [3.339, 6.095, 8.099], [9.968, 6.156, 9.091], [7.868, 6.273, 10.389], [0.478, 6.057, 5.722], [2.145, 2.413, 9.696], [9.806, 8.143, 6.969], [7.209, 10.815, 2.905], [3.691, 9.534, 9.25], [5.948, 4.851, 10.459], [8.675, 8.995, 4.434], [4.708, 0.122, 3.366]], "Si": [[5.954, 7.836, 2.155], [9.032, 4.257, 6.061], [3.036, 8.049, 5.65], [0.419, 4.917, 4.602], [2.774, 2.623, 8.195], [5.583, 3.764, 7.693], [5.995, 0.951, 2.75], [7.672, 10.194, 10.046], [6.821, 9.833, 6.681], [9.335, 5.475, 10.402], [6.623, 3.053, 5.083], [9.406, 9.474, 7.757], [8.27, 9.62, 2.996], [1.701, 2.554, 3.86], [3.522, 4.357, 1.984], [9.538, 0.289, 1.15], [1.905, 3.787, 10.589], [10.401, 6.487, 2.412], [5.071, 9.887, 4.475], [5.268, 9.167, 9.129], [6.459, 4.783, 2.806]], "Y": [[7.677, 6.883, 8.178], [1.062, 6.275, 7.948], [3.907, 6.108, 10.347], [7.044, 2.798, 0.021], [7.48, 7.12, 4.699], [2.474, 8.323, 2.05], [8.766, 1.743, 7.889], [9.897, 3.429, 1.843], [1.552, 10.658, 7.102], [10.862, 8.203, 4.804], [1.837, 1.062, 1.183]]}}, "structure_relaxed_by_dft": {"cubic_cell_side_angstrom": 10.891, "positions_angstrom": {"B": [[6.585, 5.964, 10.877], [0.365, 3.033, 7.256], [1.584, 10.88, 4.151], [2.921, 9.163, 10.357], [4.353, 6.204, 7.221]], "O": [[0.831, 3.291, 0.755], [2.251, 7.725, 4.282], [5.777, 1.602, 1.303], [1.578, 3.631, 7.535], [8.282, 5.614, 6.397], [8.322, 10.543, 6.946], [4.556, 8.549, 1.831], [5.553, 5.418, 7.395], [7.016, 8.238, 6.557], [1.856, 10.456, 2.906], [1.538, 3.791, 4.896], [2.605, 7.846, 10.572], [2.14, 1.199, 4.655], [1.708, 5.173, 9.844], [6.401, 2.073, 3.882], [7.528, 8.388, 2.149], [0.268, 7.862, 2.413], [2.547, 10.082, 0.361], [7.762, 0.832, 9.528], [2.805, 3.069, 2.772], [5.897, 6.9, 0.679], [5.781, 8.524, 3.951], [3.103, 5.889, 1.836], [9.857, 4.14, 4.668], [9.978, 5.815, 0.97], [8.309, 9.047, 8.953], [5.478, 3.07, 6.207], [0.822, 10.204, 5.078], [2.991, 1.255, 7.469], [6.161, 9.714, 10.379], [9.096, 3.872, 10.416], [10.583, 10.382, 8.264], [3.779, 9.509, 5.42], [8.726, 1.697, 1.27], [0.102, 1.734, 7.145], [10.088, 3.872, 7.272], [3.397, 3.857, 0.405], [9.286, 6.544, 3.579], [1.906, 8.261, 6.833], [4.169, 3.453, 8.426], [6.907, 3.208, 8.441], [7.608, 4.233, 1.845], [5.823, 10.098, 7.907], [8.655, 10.049, 0.373], [6.168, 10.607, 5.44], [5.561, 7.583, 8.942], [0.395, 2.148, 3.025], [4.217, 6.956, 6.071], [6.833, 4.519, 4.398], [8.057, 2.89, 5.949], [0.024, 0.541, 0.418], [9.661, 10.344, 2.558], [5.036, 4.138, 2.46], [0.479, 5.262, 2.996], [6.217, 6.376, 2.995], [3.339, 6.095, 8.1], [9.957, 6.157, 9.072], [7.861, 6.265, 10.383], [0.472, 6.061, 5.718], [2.133, 2.411, 9.687], [9.796, 8.143, 6.957], [7.197, 10.801, 2.88], [3.686, 9.521, 9.235], [5.93, 4.855, 10.46], [8.666, 8.985, 4.44], [4.702, 0.14, 3.361]], "Si": [[5.945, 7.838, 2.157], [9.034, 4.254, 6.05], [3.035, 8.045, 5.646], [0.424, 4.922, 4.593], [2.79, 2.623, 8.197], [5.587, 3.767, 7.694], [5.993, 0.96, 2.738], [7.668, 10.181, 10.045], [6.819, 9.836, 6.671], [9.327, 5.468, 10.385], [6.621, 3.049, 5.086], [9.401, 9.473, 7.754], [8.265, 9.612, 2.998], [1.699, 2.547, 3.869], [3.513, 4.348, 1.988], [9.539, 0.282, 1.15], [1.886, 3.778, 10.588], [10.379, 6.489, 2.399], [5.064, 9.89, 4.462], [5.264, 9.16, 9.117], [6.453, 4.777, 2.805]], "Y": [[7.681, 6.881, 8.162], [1.06, 6.274, 7.945], [3.895, 6.09, 10.329], [7.042, 2.796, 10.889], [7.468, 7.103, 4.7], [2.459, 8.307, 2.053], [8.788, 1.752, 7.902], [9.875, 3.432, 1.857], [1.559, 10.66, 7.109], [10.842, 8.201, 4.81], [1.843, 1.051, 1.184]]}}, "run_times": ["melt and quench on the learned potential PET-MAD-S 1.6 (with VASP's single points, to correct its pressure), 6 runs (98 to 103 atoms): 6,196 to 7,211 s each on 4 vCPUs (AMD EPYC).", "r²SCAN+rVV10 relaxation in VASP, 6 runs (98 to 103 atoms): 332 to 748 s each on 16 vCPUs (AMD EPYC, Intel Xeon).", "r²SCAN response to a field in VASP, 4 runs (98 to 103 atoms): 1,384 to 1,997 s each on 16 vCPUs (AMD EPYC, Intel Xeon).", "r²SCAN+rVV10 force constants in VASP, 4 runs (98 to 103 atoms): 618 to 797 s each on 16 vCPUs (AMD EPYC).", "r²SCAN+rVV10 elastic constants in VASP, 6 runs (98 to 103 atoms): 671 to 1,263 s each on 16 vCPUs (AMD EPYC, Intel Xeon).", "HSE06 levels in VASP, 4 runs (98 to 103 atoms): 152 to 240 s each on 16 vCPUs (AMD EPYC, Intel Xeon).", "r²SCAN optical spectrum in VASP, 4 runs (98 to 103 atoms): 650 to 972 s each on 16 vCPUs (AMD EPYC).", "r²SCAN response to a field in VASP (again, by damped steps, as the Born charges had missed their sum rule) (98 atoms): 3,608 s on 16 vCPUs (AMD EPYC)."]}